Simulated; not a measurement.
{"formula": "CuGa2", "space_group": "P4/mmm", "property": "surface energy and work function", "of": {"face": "(0 0 1)", "termination": "Ga, with Cu at 1.63 Å beneath it as cut"}, "method": {"name": "r²SCAN on a slab", "program": "dft", "known_error": "In our r²SCAN tests, work functions were 0.2 eV too low on average and up to 0.7 (37 faces of 16 crystals), and five elements' mean surface energies within 21% of measurement; compounds' are untested."}, "notes": ["The surface stress is rough: in our test on one face of a metal, it went from 0.8 to 1.9 N/m with the mesh and the thickness.", "The cut breaks 12.6 Ga–Ga (2.49 Å) bonds per nm², for the two new faces together.", "The slab is bare and stoichiometric. A learned potential (PET-OMat) chose its cut and starting positions, from which r²SCAN relaxed it. A reconstruction may have been missed, and no other thickness was tried.", "The remaining notes are on the crystal's structure and ground state.", "A real form can lie above another if it is made at high pressure or temperature. DFT can also misrank two forms, as r²SCAN puts rutile above anatase, and hcp Co above bcc."], "values": {"surface_energy_J_per_m2": 1.14, "work_function_eV": 4.82, "tensile_surface_stress_averaged_over_directions_N_per_m": 2.2, "outer_atoms_move_out_from_slab_middle_A": {"Ga": 0.17}}, "structure": {"cell": {"a": 2.815, "c": 5.749}, "sites": [["Cu", "1a", 0, 0, 0], ["Ga", "2h", 0.5, 0.5, 0.2833]], "relaxed_in": "r²SCAN", "starting_structure": "a measured one from the Crystallography Open Database", "slab": {"atoms": 9, "thickness_A": 17.2, "surface_cell": {"a": 2.81, "b": 2.81, "gamma": 90.0}}}, "ground_state": {"method": "r²SCAN", "program": "dft", "energy_above_hull_meV_per_atom": 20, "magnetic_order": "none"}, "notes_on_the_results": {"notes": ["The remaining notes are on the crystal's structure and ground state.", "The crystal lies 20 meV per atom above another structure of this formula, one built by analogy with a form of CuAl₂, in space group Fm-3m."]}, "run_times": {"this_property": ["The learned potential PET-OMat, first guess at the structure, which DFT may not use (3 atoms): 11 s on 4 vCPUs (Intel Xeon).", "The learned potential PET-OMat, screening and relaxations of candidate slabs, 3 runs (at most 112 atoms): from 19 s (1 face) to 2.3 min (13 faces) on 16 vCPUs (AMD EPYC), summing to 3.2 min.", "r²SCAN relaxation in a fixed cell, 2 runs (cell with vacuum): 27 s (18 atoms, 78 k-points, 5 steps) and 51 s (36 atoms, 52 k-points, 4 steps) on 16 vCPUs (AMD EPYC).", "r²SCAN relaxation in a fixed cell (9 atoms, 169 k-points, cell with vacuum, 5 steps): 19 s on 4 vCPUs (AMD EPYC).", "r²SCAN single point, 2 runs (cell with vacuum): 25 s (18 atoms, 180 k-points) and 68 s (36 atoms, 100 k-points) on 16 vCPUs (AMD EPYC).", "r²SCAN single point, 4 runs: from 14 s (3 atoms, 4,800 k-points) to 31 s (6 atoms, 2,400 k-points) on 4 vCPUs (AMD EPYC), summing to 97 s.", "Together these used 1.8 vCPU-hours.", "These runs were for 3 cuts of its faces together."]}}